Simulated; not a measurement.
{"formula": "Ta3Al3B", "space_group": "Fd-3m", "property": "Bader charges", "method": {"name": "r²SCAN, with Bader's analysis of the density", "program": "our DFT code", "known_error": "In our tests on over 100 crystals, our DFT code's and VASP's mean charges of an element differed by 0.01 e in the median, and by about 0.3 e at most, in perchlorates, where our DFT code's match a calculation with all the electrons."}, "notes": ["Sites are numbered by element in the order of the structure's list, and are given only where an element's atoms differ by 0.05 e or more.", "A Bader charge is not an oxidation state: in a salt it's usually smaller, and in an alloy it also counts how the atoms share the space.", "Our own script averages the atoms' charges, and gives any maximum of the density on a bond between two like atoms of a non-metal or metalloid to those atoms.", "Electrons between the atoms, as in an electride, count as an atom's unless the density has a maximum there.", "The values leave out spin–orbit coupling."], "values": {"mean_charges_e": {"Ta": 0.82, "Al": -0.22, "B": -1.8}, "charges_of_unlike_sites_e": {"Al1": -0.11, "Al2": -0.27}, "mean_basin_volumes_Å3": {"Ta": 15.9, "Al": 15.1, "B": 11.8}}, "structure": {"origin_choice": 2, "cell": {"a": 11.878}, "sites": [["Ta", "48f", 0.4359, 0.125, 0.125], ["Al", "16c", 0, 0, 0], ["Al", "32e", 0.2127, 0.2127, 0.2127], ["B", "16d", 0.5, 0.5, 0.5]], "relaxed_in": "r²SCAN", "starting_structure": "a calculated one from the Alexandria database"}, "ground_state": {"method": "r²SCAN", "program": "our DFT code", "energy_above_hull_meV_per_atom": 90, "magnetic_order": "none"}, "run_times": {"this_property": ["Our DFT code, r²SCAN single point with Bader charges (28 atoms, 6×6×6 k-mesh): 27 s on 16 vCPUs (Intel Xeon)."]}}